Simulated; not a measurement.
{"formula": "Ta4CuGe", "space_group": "I422", "property": "electron–phonon coupling and superconductivity", "method": {"name": "Harmonic phonons and their coupling to the electrons by linear response in r²SCAN, without spin–orbit coupling, and then the isotropic Eliashberg equations, with an assumed μ* of 0.13, the conventional value (arXiv:cond-mat/9604124), which we take at the phonons' root mean square energy", "program": "dft", "known_error": "In our tests on 39 superconductors it gave 0.3 to 5.5 times the measured transition temperature, and typically 1.3 times, on 20 its λ was typically 1.5 times the value inferred from experiment, and a few metals that hardly superconduct, or don't, got transitions of up to 12 K."}, "notes": ["The mesh of phonons stands for a supercell 15 Å wide. The electrons' smearing of 0.4 eV, with which the phonons were calculated, can hide a weak charge-density wave. For the sums over the Fermi surface, the phonons and their coupling were interpolated onto a much denser mesh.", "Spin–orbit coupling is left out, which may matter with Ta.", "Our own script gets the gap at 0 K, which is Δ and not 2Δ, from the isotropic transition by Mitrović's fit, the coherence length from that gap, and the penetration depth from λ and the plasma energy, as means over directions for a crystal without defects."], "caution": "Some of these results are doubtful; see the notes after them.", "structure": {"cell": {"a": 6.235, "c": 5.023}, "sites": [["Ta", "8j", 0.1574, 0.6574, 0.25], ["Cu", "2a", 0, 0, 0], ["Ge", "2b", 0, 0, 0.5]], "relaxed_in": "r²SCAN", "starting_structure": "a guess, made by putting other elements into another crystal's structure, and relaxing or resizing it with learned potentials"}, "values": {"electron_phonon_coupling_lambda": 0.45, "lambda_by_the_element_that_moves": {"Ta": 0.39, "Cu": 0.03, "Ge": 0.03}, "three_lowest_branches_share_of_lambda_percent": 31, "most_strongly_coupled_share_of_the_zone_that_gives_half_of_lambda_percent": 34, "superconducting_temperature_K": 0.59, "superconducting_temperature_at_other_mu_star_K": {"0.10": 1.2, "0.16": 0.25}, "superconducting_temperature_anisotropic_K": 0.65, "superconducting_temperature_by_mcmillans_formula_K": 0.66, "superconducting_temperature_by_allen_and_dynes_formula_K": 0.67, "superconducting_gap_meV": 0.09, "london_penetration_depth_nm": 67, "coherence_length_nm": 620, "sommerfeld_coefficient_with_phonon_enhancement_mJ_per_K2_per_mol_of_formula_units": 11, "states_of_both_spins_at_fermi_level_per_eV_per_atom": 0.52, "plasma_energy_eV": 3.5, "root_mean_square_fermi_speed_1e6_m_per_s": 0.39, "coupling_weighted_logarithmic_mean_phonon_energy_meV": 14, "coupling_weighted_root_mean_square_phonon_energy_meV": 16, "lambda_times_mean_square_phonon_energy_meV2": 110, "phonon_energy_below_which_half_of_lambda_lies_meV": 14, "highest_phonon_energy_meV": 35}, "ground_state": {"method": "r²SCAN", "program": "dft", "energy_above_hull_meV_per_atom": 0, "magnetic_order": "none"}, "notes_on_the_results": {"notes": ["The anisotropic transition temperature is from equations that let the gap vary over the Fermi surface, and follow the density of states away from the Fermi level. At a quarter of that temperature, the middle 90% of the states at the Fermi level have gaps of 0.077 to 0.120 meV, a spread of 45% of their mean. With a transition under 1 K, that spread is unsure, and isn't among the values.", "With an eighth of the points on the mesh for the Fermi surface, λ comes out 1% lower, and the transition within 0.1 K. The density of states on the mesh for the Fermi surface is 3% above the converged one, so λ is probably about as much too high. The figure that is given for the states at the Fermi level is the converged one, and not the mesh's. The phonons' own mesh wasn't refined. The phonons were calculated directly at none of the wavevectors that would double the primitive cell, so an instability there could be missed."]}, "run_times": {"this_property": ["r²SCAN single point, 2 runs (6 atoms): 10 s (96 k-points) and 26 s (864 k-points) on 4 vCPUs (Intel Xeon).", "r²SCAN relaxation (6 atoms, 360 k-points, 3 steps): 23 s on 4 vCPUs (Intel Xeon).", "r²SCAN DFPT electron–phonon coupling with its ground state, Boltzmann resistivity and Eliashberg equations (6 atoms, 6×6×6 k-mesh, 3×3×3 q-mesh, 16×16×16 fine k- and q-mesh): 8.4 min on 60 vCPUs (Intel Xeon).", "Together these used 8.5 vCPU-hours."]}}